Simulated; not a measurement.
{"formula": "MnFe3Ir12", "space_group": "P4/mmm", "property": "altermagnetism and spin splitting", "method": {"name": "r²SCAN", "program": "dft", "known_error": "Its classing of a given order agreed with a second analysis for all 137 antiferromagnets in our tests, so it is as sure as the calculated order and structure."}, "notes": ["These values belong to the calculated collinear order, which may well not be the real one, and another order would have others.", "The values leave out spin–orbit coupling.", "The remaining notes are on the crystal's structure and ground state.", "r²SCAN puts the magnetic metals Cr, Fe and Co too low in energy beside many of their compounds, so one that has been made can seem unstable, most of all where that element is among its competing phases.", "r²SCAN can give a metal moments that are too large, or that the real one lacks, and can choose the wrong order."], "caution": "The crystal's structure or ground state is in some doubt; see the notes after the results.", "structure": {"cell": {"a": 3.807, "c": 15.257}, "sites": [["Mn", "1a", 0, 0, 0], ["Fe", "1b", 0, 0, 0.5], ["Fe", "2g", 0, 0, 0.2504], ["Ir", "1c", 0.5, 0.5, 0], ["Ir", "1d", 0.5, 0.5, 0.5], ["Ir", "2h", 0.5, 0.5, 0.2504], ["Ir", "4i", 0, 0.5, 0.1254], ["Ir", "4i", 0, 0.5, 0.3751]], "relaxed_in": "r²SCAN", "starting_structure": "a calculated one from the Alexandria database"}, "values": {"is_altermagnet": false, "largest_spin_moment_within_a_sphere_μB": 3.38}, "ground_state": {"method": "r²SCAN", "program": "dft", "energy_above_hull_meV_per_atom": 27, "magnetic_order": "antiferromagnetic", "kind_of_order_is_decided_in_this_method": false}, "notes_on_the_results": {"notes": ["In the calculated order, spins are opposed in half of the Fe1–Fe1 pairs at 3.81 Å and in half of the Fe2–Fe2 pairs at 3.81 Å. An element's sites are numbered as they come in the structure. The real crystal's pattern can be another.", "It isn't an altermagnet, since a translation takes one spin's atoms to the other's, which makes the two spins' bands the same at every k-point. None of the orders that were searched is one.", "The remaining notes are on the crystal's structure and ground state.", "The magnetic order is undecided, since the lowest states are too close to rank with confidence.", "In its magnetic order, a distortion strains the crystal by up to 0.2%, which is averaged out in the structure that is given."]}}